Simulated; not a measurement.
{"property": "binding of a point defect to a dislocation", "host": "Ta", "host_structure": "bcc", "dislocation": "1/2⟨111⟩ edge dislocation", "burgers_vector": "1/2⟨111⟩, 2.84 Å long", "line": "⟨112⟩", "glide_plane": "{110}", "defect": "interstitial O", "series": ["Interstitials at the 1/2⟨111⟩ edge dislocation in Ta, by defect", "Interstitial O at the dislocations of Ta, by dislocation", "Interstitial O at the 1/2⟨111⟩ edge dislocation in bcc elements, by host"], "definition": "The defect's energy in the perfect crystal less that at its best place found at the core, each over the same cell without it, so that a positive value means attraction. The defect is defined by the atoms added and removed, and may take any shape.", "cell": "A periodic cell of 414 atoms, 8.0 Å long along the line, has two straight dislocations of opposite sign. Each lies 20 Å from the nearest other, and the cell was strained to cancel its mean normal stresses across the line, which leaves shear stresses of up to 0.3 GPa. One dislocation takes the defect.", "method": "Plane-wave PAW DFT in our DFT code, at 0 K, with no vibrations or spin–orbit coupling. Every run has a cutoff of 330 eV (the middle of its fade, and below the program's default for many elements), with our DFT code's larger frozen core for Ta, and Gaussian smearing of 0.25 eV. PBEsol relaxed the structures, at its own lattice. The values in r²SCAN and RPBE are single points on those, scaled to each one's own volume. Each supercell's energy follows our DFT code's search for lower electronic states, magnetic ones included. The reference is a perfect supercell of 216 atoms with the same length along the line. Forces are under 0.02 eV/Å, with the atoms over 11 Å across the line from the defect held, on a 1×1×2 k-mesh that is shifted by a quarter step. Half-shifted meshes of 2×2×8 and 3×3×8 in the two cells, run from the same moments with no new search, change PBEsol's binding by -0.07 eV, which is added to each method's value. They also decide between places within 0.08 eV.", "search": "At the core the learned potential PET-MAD made 88 relaxations, from unlike hollows and other places and from random leaps. DFT relaxed 4 structures: the lowest of those. The perfect crystal was searched likewise, with 1 in DFT.", "known_errors": "This kind of calculation narrowly missed its check against measurements. r²SCAN gave 9 of 13 bindings within a factor of 1.5 (median error 18%), while H in Al, N in Fe, O in Ta and Ag in Al were 36 to 70% too weak. Differences between like cases had 13 of 16 signs right, but a median error of 53%, where 50% was allowed. That covers only the hosts Al, Fe, Ni, Cu, Ag, Ta and W. In a test with embedded-atom potentials, this cell bound a vacancy 8% more strongly in W and 2% more strongly in Fe than a cell over twice as wide. In 5 DFT repeats, a line at least half as long again changed the binding by 0.015 eV (3%) on average. In 11 random cases, a search twice as wide and from another seed changed none by over 0.03 eV (3%). On nine bindings in Al, Cu, Mo and W, eight of them in smaller cells, r²SCAN in VASP differed by 0.012 eV (2%) on average, and by at most 0.035 eV (9%). On 27 in Al, Nb and Ta it differed by 0.029 eV (4%) on average, and most for Fe, whose moments differed too: by 0.12 eV (14%) in Ta, and by 0.23 eV in Nb, where our DFT code found no binding. In 58 tests of r²SCAN, PBEsol and RPBE on small cells, these settings gave forces within 0.5% of those at 600 eV with the default cores.", "doubts": ["Some of these results are doubtful; see the notes after them."], "binding_energy_eV": {"PBEsol": 0.3, "r²SCAN": 0.21, "RPBE": 0.24}, "agreement": "All find attraction. They span 0.09 eV, or 36% of their mean size.", "by_place": {"about": "PBEsol's binding at each unlike place that it relaxed, on the relaxations' mesh, plus the finer meshes' change of the best place's binding. So the other rows can be 0.1 eV off.", "columns": ["x from the core's middle (Å)", "y", "the clean site's volume (% over the crystal's)", "nearest atoms", "binding (eV)"], "rows": [[3.0, 0.8, 2.5, "6 Ta at 2.11–2.28 Å", 0.3], [-6.0, 0.9, 0.7, "6 Ta at 2.05–2.27 Å", 0.22], [0.4, 2.8, 7.3, "5 Ta at 2.05–2.24 Å", 0.18], [3.9, 1.9, 4.4, "5 Ta at 2.05–2.26 Å", 0.15]]}, "structures_in_PBEsol": {"about": "Of the main states. Atoms are given in Å from the guest, with z along the line, and at the core y normal to {110}. The crystal's nearest neighbours are 2.84 Å apart. An interstitial's clean site is the six nearest atoms of the clean cell. A Löwdin charge depends on its basis, and suits only a comparison of the two places.", "clean_core": {"atoms_unlike_the_crystal's_by_common_neighbour_analysis_in_8.04_ang_of_line": {"other": 13}}, "at_the_core": {"ang_from_the_core's_middle": 3.1, "side": "on the glide plane", "clean_site's_Voronoi_volume_percent_over_the_crystal's": 2.5, "nearest_atoms": "6 Ta at 2.11–2.28 Å", "host_atoms_that_moved_over_0.3_bonds": 0, "Lowdin_charge_e": -0.5, "moment_added_to_the_cell_muB": 0.0, "atoms": ["O 0.00 0.00 0.00", "Ta -1.65 1.08 -0.76", "Ta 1.39 -1.36 0.84", "Ta -1.35 -1.49 0.76", "Ta 1.67 1.19 -0.65", "Ta -0.32 1.07 1.98", "Ta 0.34 -1.27 -1.87", "Ta -2.27 -1.46 -2.01", "Ta 0.46 3.39 0.62", "Ta 2.70 1.23 2.01", "Ta 0.67 1.15 -3.36", "Ta -0.50 -1.34 3.46", "Ta 3.04 -1.08 -1.95", "Ta -0.38 -3.77 -0.66", "Ta -0.56 3.33 -2.07", "Ta 4.01 -1.03 0.70", "Ta -3.93 -1.43 0.48", "Ta -2.58 3.27 0.61", "Ta 2.15 -1.15 3.46", "Ta -3.66 1.01 1.90"]}, "in_the_perfect_crystal": {"nearest_atoms": "6 Ta at 2.01–2.27 Å", "host_atoms_that_moved_over_0.3_bonds": 0, "Lowdin_charge_e": -0.49, "moment_added_to_the_cell_muB": 0.0, "atoms": ["O 0.00 0.00 0.00", "Ta -1.16 -1.42 -0.83", "Ta 1.16 1.42 0.83", "Ta -1.84 1.14 0.65", "Ta 1.85 -1.14 -0.65", "Ta 0.00 1.14 -1.96", "Ta 0.00 -1.14 1.96", "Ta -2.86 -1.18 1.97", "Ta 2.86 1.18 -1.97", "Ta -0.93 3.50 -0.65", "Ta 0.94 -3.50 0.65", "Ta -2.85 1.14 -2.03", "Ta -0.93 1.17 3.36", "Ta 2.85 -1.14 2.03", "Ta 0.93 -1.17 -3.36", "Ta -3.87 -1.18 -0.70", "Ta -1.93 -3.56 0.66", "Ta 1.93 3.56 -0.66", "Ta 3.87 1.18 0.70", "Ta 0.00 3.55 2.06", "Ta 0.00 -3.55 -2.06", "Ta -1.92 -1.18 -3.45", "Ta 1.92 1.18 3.45"]}}, "notes_on_the_results": {"doubts": ["r²SCAN's binding is 50% lower at the screw, and 61% lower at the edge, than the 0.54 eV of one yield-point measurement on dislocations of unknown character (Formby, as quoted by Rosenfield and Owen)."]}, "run_times": ["PBEsol relaxation of the host alone in the dipole's cell, with a search for lower electronic states, in our DFT code (414 atoms): 88 s on one H200.", "a search of a defect's sites and shapes, with the learned potential PET-MAD, 2 runs (216 to 414 atoms): 251 to 312 s each on 16 vCPUs (AMD EPYC, Intel Xeon).", "PBEsol relaxation of the defect in the dipole's cell, with a search for lower electronic states, in our DFT code, 3 runs (415 atoms): 73 to 82 s each on one H200.", "PBEsol relaxation of the defect in the dipole's cell, with a search for lower electronic states, in our DFT code (415 atoms): 82 s on one H100.", "PBEsol single point of the host alone in the dipole's cell, on a finer mesh, in our DFT code (414 atoms): 34 s on one H100.", "PBEsol single point of the defect in the dipole's cell, on a finer mesh, in our DFT code (415 atoms): 35 s on one H100.", "r²SCAN single point of the defect in the dipole's cell, with a search for lower electronic states, in our DFT code (415 atoms): 120 s on one H200.", "r²SCAN single point of the host alone in the dipole's cell, with a search for lower electronic states, in our DFT code (414 atoms): 118 s on one H100.", "RPBE single point of the defect in the dipole's cell, with a search for lower electronic states, in our DFT code (415 atoms): 60 s on one H200.", "RPBE single point of the host alone in the dipole's cell, with a search for lower electronic states, in our DFT code (414 atoms): 64 s on one H200.", "PBEsol relaxation of the host alone in the perfect supercell, with a search for lower electronic states, in our DFT code (216 atoms): 687 s on 16 vCPUs (AMD EPYC).", "PBEsol relaxation of the defect in the perfect supercell, with a search for lower electronic states, in our DFT code (217 atoms): 670 s on 16 vCPUs (AMD EPYC).", "PBEsol single point of the host alone in the perfect supercell, on a finer mesh, in our DFT code (216 atoms): 20 s on one H200.", "PBEsol single point of the defect in the perfect supercell, on a finer mesh, in our DFT code (217 atoms): 24 s on one H200.", "r²SCAN single point of the defect in the perfect supercell, with a search for lower electronic states, in our DFT code (217 atoms): 1,279 s on 16 vCPUs (AMD EPYC).", "r²SCAN single point of the host alone in the perfect supercell, with a search for lower electronic states, in our DFT code (216 atoms): 1,145 s on 16 vCPUs (AMD EPYC).", "RPBE single point of the defect in the perfect supercell, with a search for lower electronic states, in our DFT code (217 atoms): 708 s on 16 vCPUs (AMD EPYC).", "RPBE single point of the host alone in the perfect supercell, with a search for lower electronic states, in our DFT code (216 atoms): 814 s on 16 vCPUs (AMD EPYC)."]}